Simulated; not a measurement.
{"formula": "Li2CeF6", "space_group": "P-31m", "property": "relaxed structure and formation energy", "method": {"name": "r²SCAN", "program": "dft", "known_error": "On oxides and halides in our tests, it missed measured formation enthalpies by 0.07 eV per atom and volumes by 1% on average. Its competing phases and elements may have used any of our builds. Put on one zero, their energies agreed within 0.13 meV per atom in nine of ten, but about one magnetic run in fifty ended in another state."}, "notes": ["A learned potential took the relaxation's first steps, and DFT finished it. No distortion of lower symmetry was looked for, except any that an order of spins or orbitals brings, so the crystal may be unstable against one.", "The hull is built from a list of measured and predicted phases of these elements, in the same method. Most of those were relaxed by a learned potential and then loosely by DFT, which in a few left the potential's cell as it was.", "The formation energy is relative to bcc Li, fcc Ce and F₂ molecules.", "The gap of a halide in r²SCAN is typically 25 to 35% too narrow, by our tests."], "structure": {"cell": {"a": 5.039, "c": 4.873}, "sites": [["Li", "2c", "1/3", "2/3", 0], ["Ce", "1b", 0, 0, 0.5], ["F", "6k", 0.3463, 0, 0.2326]], "relaxed_in": "r²SCAN", "before_relaxation": {"source": "a calculated one, made by putting other elements into a structure from the Materials Project or the Crystallography Open Database and relaxing it with the learned potential PET-OMat", "space_group": "P-31m", "cell": {"a": 5.16, "c": 4.888}, "sites": [["Li", "2c", "1/3", "2/3", 0], ["Ce", "1b", 0, 0, 0.5], ["F", "6k", 0.3412, 0, 0.2332]]}}, "values": {"formation_energy_eV_per_atom": -3.633, "energy_above_hull_meV_per_atom": 3, "cohesive_energy_eV_per_atom": 5.01, "band_gap_eV": 3.16, "gap_is_direct": false, "least_direct_gap_eV": 3.17, "density_g_per_cm3": 4.15, "volume_Å3_per_atom": 11.9, "magnetic_order": "none", "dimensions_of_bonding": 3, "is_polar": false, "nearest_neighbours_Å": {"Li–F": 2.0, "Ce–F": 2.18}, "neighbours": {"Li": "6 F at 2.00 Å [LiF₆ octahedron]", "Ce": "6 F at 2.18 Å [CeF₆ octahedron]", "F": "2 Li at 2.00 Å and 1 Ce at 2.18 Å"}, "shortest_distances_of_other_pairs_Å": {"Li–Li": 2.91, "Li–Ce": 3.79}, "lowest_mixture_of_other_formulas": [{"formula": "LiCeF5", "space_group": "I4_1/a", "share_of_atoms": 0.518, "formation_energy_eV_per_atom": -3.768, "structure_is_from": "the Materials Project"}, {"formula": "Li4CeF8", "space_group": "Pnma", "share_of_atoms": 0.481, "formation_energy_eV_per_atom": -3.493, "structure_is_by_analogy": true}], "energy_above_that_mixture_meV_per_atom": 3}, "notes_on_the_results": {"notes": ["Through its 6 F, Li shares edges with 3 Li, and corners with 6 Ce. Through its 6 F, Ce shares corners with 12 Li.", "Another structure of this formula, one built by analogy in space group P2_1/c, lies 1 meV per atom below the crystal, which counts as a tie, and its volume is about 2% smaller.", "The relaxed crystal is itself among the listed phases, one from Alexandria.", "No moments survive from a start with parallel spins.", "The band gap is indirect, from a point near k = (0.24, 0, 0) to L. The least direct gap lies at a point near k = (0.24, 0, 0). Here k is in the reciprocal axes of the conventional cell."]}, "run_times": {"relaxation_and_ground_state": ["The learned potential PET-MAD, first guess at the structure, which DFT may not use (9 atoms): 11 s on 4 vCPUs (Intel Xeon).", "r²SCAN single point, 2 runs (9 atoms): 8 s (96 k-points, spin-polarised) and 10 s (8×8×8 k-mesh) on 4 vCPUs (AMD EPYC).", "r²SCAN relaxation (9 atoms, 96 k-points, 5 steps): 15 s on 4 vCPUs (Intel Xeon).", "r²SCAN single point with band energies, 2 runs (9 atoms, 96 k-points): 6 s (bands at 32 k-points) and 20 s (bands at 82 k-points) on 4 vCPUs.", "Together these used 4.7 vCPU-minutes."]}}